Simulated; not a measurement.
{"formula": "Sr3BCNCl2", "space_group": "Pnma", "property": "infrared spectrum", "method": {"name": "r²SCAN, from the harmonic vibrations at Γ and the Born charges", "program": "dft", "known_error": "In our tests of r²SCAN on 200 measured infrared and Raman lines of 41 crystals, half of the frequencies were within 1.6% and nine in ten within 7%, soft ones worst, but no intensity was compared with a measurement."}, "notes": ["By symmetry, the optical modes are 16Ag + 8B1g + 16B2g + 8B3g, seen in Raman spectra alone; 15B1u + 7B2u + 15B3u, seen in infrared spectra alone; and 8Au, seen in neither.", "Only a few kinds of bond are examined in naming a mode's motion, so it may also stretch others.", "The lines are at their harmonic, transverse frequencies. Stability away from Γ wasn't calculated. Intensities are areas, averaged over directions and for a mole of the formula as it's written. A relative one has the largest as 100, and is null where symmetry forbids the line. Brackets give the direction of the field that is absorbed. Only the main shares of the kinetic energy are given.", "The remaining notes are on the crystal's structure and ground state.", "The gap in r²SCAN is typically 20 to 30% too narrow, by our tests."], "caution": "Some of these results are doubtful; see the notes after them.", "structure": {"cell": {"a": 14.617, "b": 4.073, "c": 11.674}, "sites": [["Sr", "4c", 0.1111, 0.25, 0.1325], ["Sr", "4c", 0.3241, 0.25, 0.3016], ["Sr", "4c", 0.3573, 0.25, 0.9381], ["B", "4c", 0.2557, 0.25, 0.6089], ["C", "4c", 0.2849, 0.25, 0.7265], ["N", "4c", 0.2426, 0.25, 0.4935], ["Cl", "4c", -0.0028, 0.25, 0.3603], ["Cl", "4c", 0.0435, 0.25, 0.8915]], "relaxed_in": "r²SCAN", "starting_structure": "a calculated one from the Materials Project"}, "values": {"infrared_active_lines": 37, "strongest_line_cm-1": 1534, "its_intensity_km_per_mol": 2572, "total_intensity_km_per_mol": 5220, "highest_polar_longitudinal_frequency_cm-1": 1593, "lines": [{"frequency_cm-1": 14, "symmetry": "B1g", "relative_intensity": null, "raman_active": true, "kinetic_energy": "Sr 76%"}, {"frequency_cm-1": 33, "symmetry": "Au", "relative_intensity": null, "raman_active": false, "kinetic_energy": "Sr 77%"}, {"frequency_cm-1": 46, "symmetry": "B3u (∥ a)", "relative_intensity": 0, "raman_active": false, "kinetic_energy": "Sr 72%, Cl 23%"}, {"frequency_cm-1": 47, "symmetry": "Ag", "relative_intensity": null, "raman_active": true, "kinetic_energy": "Sr 85%"}, {"frequency_cm-1": 48, "symmetry": "Ag", "relative_intensity": null, "raman_active": true, "kinetic_energy": "Sr 72%, Cl 17%"}, {"frequency_cm-1": 51, "symmetry": "B3g", "relative_intensity": null, "raman_active": true, "kinetic_energy": "Sr 83%"}, {"frequency_cm-1": 59, "symmetry": "B2g", "relative_intensity": null, "raman_active": true, "kinetic_energy": "Sr 87%"}, {"frequency_cm-1": 66, "symmetry": "B1u (∥ c)", "relative_intensity": 0, "raman_active": false, "kinetic_energy": "Sr 80%"}, {"frequency_cm-1": 75, "symmetry": "Ag", "relative_intensity": null, "raman_active": true, "kinetic_energy": "Sr 89%"}, {"frequency_cm-1": 83, "symmetry": "Au", "relative_intensity": null, "raman_active": false, "kinetic_energy": "Sr 78%, Cl 19%"}, {"frequency_cm-1": 85, "symmetry": "B2u (∥ b)", "relative_intensity": 0, "raman_active": false, "kinetic_energy": "Sr 77%, Cl 17%"}, {"frequency_cm-1": 87, "symmetry": "B1g", "relative_intensity": null, "raman_active": true, "kinetic_energy": "Sr 87%"}, {"frequency_cm-1": 90, "symmetry": "B1u (∥ c)", "relative_intensity": 0, "raman_active": false, "kinetic_energy": "Sr 78%"}, {"frequency_cm-1": 90, "symmetry": "B3g", "relative_intensity": null, "raman_active": true, "kinetic_energy": "Sr 90%"}, {"frequency_cm-1": 92, "symmetry": "B2g", "relative_intensity": null, "raman_active": true, "kinetic_energy": "Sr 80%"}, {"frequency_cm-1": 92, "symmetry": "Au", "relative_intensity": null, "raman_active": false, "kinetic_energy": "Sr 62%, Cl 34%"}, {"frequency_cm-1": 93, "symmetry": "B3u (∥ a)", "relative_intensity": 0, "raman_active": false, "kinetic_energy": "Sr 68%, Cl 29%"}, {"frequency_cm-1": 94, "symmetry": "B1u (∥ c)", "relative_intensity": 0, "raman_active": false, "kinetic_energy": "Sr 75%, Cl 17%"}, {"frequency_cm-1": 98, "symmetry": "B3g", "relative_intensity": null, "raman_active": true, "kinetic_energy": "Sr 69%, Cl 30%"}, {"frequency_cm-1": 102, "symmetry": "Ag", "relative_intensity": null, "raman_active": true, "kinetic_energy": "Sr 83%"}, {"frequency_cm-1": 108, "symmetry": "B2u (∥ b)", "relative_intensity": 0, "raman_active": false, "kinetic_energy": "Sr 82%, Cl 18%"}, {"frequency_cm-1": 108, "symmetry": "B1g", "relative_intensity": null, "raman_active": true, "kinetic_energy": "Sr 86%"}, {"frequency_cm-1": 110, "symmetry": "B2g", "relative_intensity": null, "raman_active": true, "kinetic_energy": "Sr 90%"}, {"frequency_cm-1": 117, "symmetry": "B2u (∥ b)", "relative_intensity": 2, "raman_active": false, "kinetic_energy": "Cl 63%, Sr 35%"}, {"frequency_cm-1": 118, "symmetry": "B3u (∥ a)", "relative_intensity": 0, "raman_active": false, "kinetic_energy": "Sr 64%, Cl 36%"}, {"frequency_cm-1": 121, "symmetry": "Au", "relative_intensity": null, "raman_active": false, "kinetic_energy": "Cl 56%, Sr 41%"}, {"frequency_cm-1": 122, "symmetry": "B1g", "relative_intensity": null, "raman_active": true, "kinetic_energy": "Cl 78%, Sr 21%"}, {"frequency_cm-1": 123, "symmetry": "B1u (∥ c)", "relative_intensity": 2, "raman_active": false, "kinetic_energy": "Cl 64%, Sr 35%"}, {"frequency_cm-1": 124, "symmetry": "B3g", "relative_intensity": null, "raman_active": true, "kinetic_energy": "Cl 70%, Sr 29%"}, {"frequency_cm-1": 132, "symmetry": "B2g", "relative_intensity": null, "raman_active": true, "kinetic_energy": "Sr 86%"}, {"frequency_cm-1": 133, "symmetry": "B1u (∥ c)", "relative_intensity": 2, "raman_active": false, "kinetic_energy": "Sr 56%, Cl 43%"}, {"frequency_cm-1": 135, "symmetry": "B3u (∥ a)", "relative_intensity": 0, "raman_active": false, "kinetic_energy": "Sr 51%, Cl 48%"}, {"frequency_cm-1": 137, "symmetry": "B2g", "relative_intensity": null, "raman_active": true, "kinetic_energy": "Sr 51%, Cl 47%"}, {"frequency_cm-1": 138, "symmetry": "B3u (∥ a)", "relative_intensity": 1, "raman_active": false, "kinetic_energy": "Sr 55%, Cl 43%"}, {"frequency_cm-1": 141, "symmetry": "Ag", "relative_intensity": null, "raman_active": true, "kinetic_energy": "Cl 95%"}, {"frequency_cm-1": 146, "symmetry": "B2g", "relative_intensity": null, "raman_active": true, "kinetic_energy": "Cl 79%, Sr 19%"}, {"frequency_cm-1": 146, "symmetry": "B1u (∥ c)", "relative_intensity": 0, "raman_active": false, "kinetic_energy": "Sr 65%, Cl 34%"}, {"frequency_cm-1": 151, "symmetry": "Ag", "relative_intensity": null, "raman_active": true, "kinetic_energy": "Cl 50%, Sr 48%"}, {"frequency_cm-1": 153, "symmetry": "Ag", "relative_intensity": null, "raman_active": true, "kinetic_energy": "Sr 61%, Cl 33%"}, {"frequency_cm-1": 154, "symmetry": "B2g", "relative_intensity": null, "raman_active": true, "kinetic_energy": "Sr 67%, Cl 32%"}, {"frequency_cm-1": 155, "symmetry": "B3u (∥ a)", "relative_intensity": 0, "raman_active": false, "kinetic_energy": "Sr 57%, Cl 43%"}, {"frequency_cm-1": 158, "symmetry": "B2u (∥ b)", "relative_intensity": 3, "raman_active": false, "kinetic_energy": "Cl 84%, Sr 16%"}, {"frequency_cm-1": 158, "symmetry": "B1u (∥ c)", "relative_intensity": 0, "raman_active": false, "kinetic_energy": "Cl 64%, Sr 35%"}, {"frequency_cm-1": 158, "symmetry": "Au", "relative_intensity": null, "raman_active": false, "kinetic_energy": "Cl 80%, Sr 20%"}, {"frequency_cm-1": 159, "symmetry": "B2g", "relative_intensity": null, "raman_active": true, "kinetic_energy": "Cl 54%, Sr 46%"}, {"frequency_cm-1": 166, "symmetry": "B3u (∥ a)", "relative_intensity": 6, "raman_active": false, "kinetic_energy": "Sr 56%, Cl 43%"}, {"frequency_cm-1": 172, "symmetry": "Ag", "relative_intensity": null, "raman_active": true, "kinetic_energy": "Cl 74%, Sr 25%"}, {"frequency_cm-1": 176, "symmetry": "B3u (∥ a)", "relative_intensity": 4, "raman_active": false, "kinetic_energy": "Cl 56%, Sr 44%"}, {"frequency_cm-1": 176, "symmetry": "B1g", "relative_intensity": null, "raman_active": true, "kinetic_energy": "Cl 90%"}, {"frequency_cm-1": 176, "symmetry": "B3g", "relative_intensity": null, "raman_active": true, "kinetic_energy": "Cl 90%"}, {"frequency_cm-1": 178, "symmetry": "B1u (∥ c)", "relative_intensity": 0, "raman_active": false, "kinetic_energy": "Cl 78%, Sr 21%"}, {"frequency_cm-1": 181, "symmetry": "B2g", "relative_intensity": null, "raman_active": true, "kinetic_energy": "Cl 76%, Sr 22%"}, {"frequency_cm-1": 195, "symmetry": "Ag", "relative_intensity": null, "raman_active": true, "kinetic_energy": "Sr 59%, Cl 40%"}, {"frequency_cm-1": 199, "symmetry": "B3u (∥ a)", "relative_intensity": 0, "raman_active": false, "kinetic_energy": "Cl 51%, Sr 46%"}, {"frequency_cm-1": 202, "symmetry": "Ag", "relative_intensity": null, "raman_active": true, "kinetic_energy": "Cl 66%, Sr 32%"}, {"frequency_cm-1": 210, "symmetry": "B2g", "relative_intensity": null, "raman_active": true, "kinetic_energy": "Cl 72%, Sr 25%"}, {"frequency_cm-1": 217, "symmetry": "B1u (∥ c)", "relative_intensity": 21, "raman_active": false, "kinetic_energy": "N 36%, C 23%, B 21%", "motion": "shifts BCN groups"}, {"frequency_cm-1": 220, "symmetry": "Ag", "relative_intensity": null, "raman_active": true, "kinetic_energy": "N 32%, Sr 24%, C 23%", "motion": "shifts BCN groups"}, {"frequency_cm-1": 235, "symmetry": "B1u (∥ c)", "relative_intensity": 0, "raman_active": false, "kinetic_energy": "Cl 53%, Sr 47%"}, {"frequency_cm-1": 239, "symmetry": "B2u (∥ b)", "relative_intensity": 7, "raman_active": false, "kinetic_energy": "N 80%"}, {"frequency_cm-1": 239, "symmetry": "B3g", "relative_intensity": null, "raman_active": true, "kinetic_energy": "N 80%"}, {"frequency_cm-1": 240, "symmetry": "Au", "relative_intensity": null, "raman_active": false, "kinetic_energy": "N 78%"}, {"frequency_cm-1": 240, "symmetry": "B1g", "relative_intensity": null, "raman_active": true, "kinetic_energy": "N 78%"}, {"frequency_cm-1": 261, "symmetry": "B3u (∥ a)", "relative_intensity": 0, "raman_active": false, "kinetic_energy": "N 75%", "motion": "turns BCN groups"}, {"frequency_cm-1": 261, "symmetry": "B2g", "relative_intensity": null, "raman_active": true, "kinetic_energy": "N 60%, C 21%", "motion": "turns BCN groups"}, {"frequency_cm-1": 268, "symmetry": "B1u (∥ c)", "relative_intensity": 7, "raman_active": false, "kinetic_energy": "N 62%, B 19%", "motion": "shifts BCN groups"}, {"frequency_cm-1": 277, "symmetry": "B3u (∥ a)", "relative_intensity": 2, "raman_active": false, "kinetic_energy": "N 36%, B 29%, C 29%", "motion": "shifts BCN groups"}, {"frequency_cm-1": 278, "symmetry": "Ag", "relative_intensity": null, "raman_active": true, "kinetic_energy": "N 60%, B 19%", "motion": "shifts BCN groups"}, {"frequency_cm-1": 283, "symmetry": "B2u (∥ b)", "relative_intensity": 25, "raman_active": false, "kinetic_energy": "C 78%"}, {"frequency_cm-1": 283, "symmetry": "B3g", "relative_intensity": null, "raman_active": true, "kinetic_energy": "C 78%"}, {"frequency_cm-1": 285, "symmetry": "B1g", "relative_intensity": null, "raman_active": true, "kinetic_energy": "C 78%", "motion": "shifts BCN groups"}, {"frequency_cm-1": 285, "symmetry": "Au", "relative_intensity": null, "raman_active": false, "kinetic_energy": "C 78%", "motion": "shifts BCN groups"}, {"frequency_cm-1": 287, "symmetry": "B2g", "relative_intensity": null, "raman_active": true, "kinetic_energy": "N 43%, C 25%, B 23%", "motion": "shifts BCN groups"}, {"frequency_cm-1": 334, "symmetry": "B3u (∥ a)", "relative_intensity": 11, "raman_active": false, "kinetic_energy": "C 66%, B 23%", "motion": "shifts BCN groups"}, {"frequency_cm-1": 340, "symmetry": "Ag", "relative_intensity": null, "raman_active": true, "kinetic_energy": "C 72%", "motion": "turns BCN groups"}, {"frequency_cm-1": 357, "symmetry": "B1u (∥ c)", "relative_intensity": 0, "raman_active": false, "kinetic_energy": "C 71%", "motion": "turns BCN groups"}, {"frequency_cm-1": 380, "symmetry": "B2g", "relative_intensity": null, "raman_active": true, "kinetic_energy": "C 55%, B 26%", "motion": "shifts BCN groups"}, {"frequency_cm-1": 596, "symmetry": "B1u (∥ c)", "relative_intensity": 0, "raman_active": false, "kinetic_energy": "B 71%, C 18%", "motion": "bends BCN groups"}, {"frequency_cm-1": 596, "symmetry": "Ag", "relative_intensity": null, "raman_active": true, "kinetic_energy": "B 71%, C 18%", "motion": "bends BCN groups"}, {"frequency_cm-1": 598, "symmetry": "B3u (∥ a)", "relative_intensity": 0, "raman_active": false, "kinetic_energy": "B 70%, C 19%", "motion": "bends BCN groups"}, {"frequency_cm-1": 599, "symmetry": "B2g", "relative_intensity": null, "raman_active": true, "kinetic_energy": "B 67%, C 21%", "motion": "bends BCN groups"}, {"frequency_cm-1": 612, "symmetry": "B2u (∥ b)", "relative_intensity": 0, "raman_active": false, "kinetic_energy": "B 76%", "motion": "turns BCN groups"}, {"frequency_cm-1": 612, "symmetry": "B3g", "relative_intensity": null, "raman_active": true, "kinetic_energy": "B 76%", "motion": "turns BCN groups"}, {"frequency_cm-1": 612, "symmetry": "Au", "relative_intensity": null, "raman_active": false, "kinetic_energy": "B 77%", "motion": "turns BCN groups"}, {"frequency_cm-1": 612, "symmetry": "B1g", "relative_intensity": null, "raman_active": true, "kinetic_energy": "B 77%", "motion": "turns BCN groups"}, {"frequency_cm-1": 1010, "symmetry": "B1u (∥ c)", "relative_intensity": 0, "raman_active": false, "kinetic_energy": "C 56%, N 43%", "motion": "stretches B–C"}, {"frequency_cm-1": 1011, "symmetry": "Ag", "relative_intensity": null, "raman_active": true, "kinetic_energy": "C 56%, N 43%", "motion": "stretches B–C"}, {"frequency_cm-1": 1011, "symmetry": "B3u (∥ a)", "relative_intensity": 0, "raman_active": false, "kinetic_energy": "C 55%, N 43%", "motion": "stretches B–C"}, {"frequency_cm-1": 1011, "symmetry": "B2g", "relative_intensity": null, "raman_active": true, "kinetic_energy": "C 55%, N 44%", "motion": "stretches B–C"}, {"frequency_cm-1": 1533, "symmetry": "Ag", "relative_intensity": null, "raman_active": true, "kinetic_energy": "B 71%, N 17%", "motion": "stretches B–N"}, {"frequency_cm-1": 1534, "symmetry": "B1u (∥ c)", "relative_intensity": 100, "raman_active": false, "kinetic_energy": "B 71%, N 17%", "motion": "stretches B–N"}, {"frequency_cm-1": 1586, "symmetry": "B2g", "relative_intensity": null, "raman_active": true, "kinetic_energy": "B 68%, N 19%", "motion": "stretches B–N"}, {"frequency_cm-1": 1591, "symmetry": "B3u (∥ a)", "relative_intensity": 2, "raman_active": false, "kinetic_energy": "B 68%, N 19%", "motion": "stretches B–N"}]}, "ground_state": {"method": "r²SCAN", "program": "dft", "energy_above_hull_meV_per_atom": 0, "magnetic_order": "none"}, "notes_on_the_results": {"notes": ["The Born charges, as means over directions and each element's atoms, are 2.35 for Sr, 0.55 for B, −2.51 for C, −2.43 for N and −1.33 for Cl. A line's dipole needn't follow from the mean Born charges, since their principal values run from 1.68 to 2.93 for Sr, from −0.88 to 3.20 for B, from −3.44 to −1.72 for C, from −4.43 to −1.24 for N and from −1.64 to −1.01 for Cl.", "The lowest vibration at Γ, at 14 cm⁻¹, is too near zero to tell whether the crystal would distort."]}, "run_times": {"this_property": ["r²SCAN DFPT Γ-point phonons, permittivity and Born charges with their ground state (32 atoms, 24 k-points, further k-points of its own for the field's response): 5.0 min on 16 vCPUs (Intel Xeon)."]}}